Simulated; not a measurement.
{"formula": "Zr2ZnP", "space_group": "P2_1/m", "property": "Bader charges", "method": {"name": "r²SCAN, with Bader's analysis of the density", "program": "our DFT code", "known_error": "In our tests on over 100 crystals, our DFT code's and VASP's mean charges of an element differed by 0.01 e in the median, and by about 0.3 e at most, in perchlorates, where our DFT code's match a calculation with all the electrons."}, "notes": ["A Bader charge is not an oxidation state: in a salt it's usually smaller, and in an alloy it also counts how the atoms share the space.", "Our own script averages the atoms' charges, and gives any maximum of the density on a bond between two like atoms of a non-metal or metalloid to those atoms.", "Electrons between the atoms, as in an electride, count as an atom's unless the density has a maximum there."], "values": {"mean_charges_e": {"Zr": 1.36, "Zn": -0.98, "P": -1.75}, "mean_basin_volumes_Å3": {"Zr": 15.5, "Zn": 18.3, "P": 21.1}}, "structure": {"cell": {"a": 5.332, "b": 3.708, "c": 7.585, "beta": 110.15}, "sites": [["Zr", "2e", 0.1997, 0.25, 0.4196], ["Zr", "2e", 0.7302, 0.25, 0.9362], ["Zn", "2e", 0.6203, 0.25, 0.2909], ["P", "2e", 0.1363, 0.25, 0.7912]], "relaxed_in": "r²SCAN", "starting_structure": "a calculated one from the Alexandria database"}, "ground_state": {"method": "r²SCAN", "program": "our DFT code", "energy_above_hull_meV_per_atom": 40, "magnetic_order": "none"}, "run_times": {"this_property": ["Our DFT code, r²SCAN single point with Bader charges (8 atoms, 630 k-points): 11 s on 16 vCPUs (AMD EPYC)."]}}